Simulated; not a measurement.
{"formula": "Ba4CdIn", "space_group": "P4/mmm", "property": "electric field gradients and quadrupole couplings", "method": {"name": "r²SCAN", "program": "dft", "known_error": "These runs use the DFT code's usual PAW data, as the ground state did."}, "notes": ["The gradients are for atoms at rest. Vzz is the tensor's principal value of largest size. A coupling is the size of eQVzz/h, for the isotope's tabulated quadrupole moment Q (Stone, IAEA, INDC(NDS)-0833, 2021). A site's number counts its element's sites in the structure's order.", "Spin–orbit coupling is left out, which can move the gradients at and beside In. In our tests it moved some heavy elements' by next to nothing, and Bi's in Bi₂Se₃ by over half.", "The gradients are those of the magnetic state, whose order, uneven filling of the orbitals or slight distortion can give a site a gradient or an asymmetry that the structure's symmetry forbids. Where it makes a site's atoms differ, the largest is given. An NQR line leaves out the hyperfine field of that order, which would split it."], "caution": "Some of these results are doubtful; see the notes after them.", "structure": {"cell": {"a": 4.285, "c": 15.685}, "sites": [["Ba", "2g", 0, 0, 0.3718], ["Ba", "2h", 0.5, 0.5, 0.1278], ["Cd", "1a", 0, 0, 0], ["In", "1d", 0.5, 0.5, 0.5]], "relaxed_in": "r²SCAN", "starting_structure": "a calculated one from the Open Quantum Materials Database"}, "values": {"sites": {"Ba1": {"Vzz_1e21_V_per_m2": 0.99, "asymmetry": 0.0, "isotope": "137Ba", "quadrupole_coupling_size_MHz": 5.64, "highest_NQR_line_MHz": 2.82}, "Ba2": {"Vzz_1e21_V_per_m2": 1.68, "asymmetry": 0.0, "isotope": "137Ba", "quadrupole_coupling_size_MHz": 9.58, "highest_NQR_line_MHz": 4.79}, "Cd": {"Vzz_1e21_V_per_m2": 0.84, "asymmetry": 0.0}, "In": {"Vzz_1e21_V_per_m2": -5.54, "asymmetry": 0.0, "Vzz_axis": "along c", "isotope": "115In", "quadrupole_coupling_size_MHz": 103, "highest_NQR_line_MHz": 17.2}}}, "ground_state": {"method": "r²SCAN", "program": "dft", "energy_above_hull_meV_per_atom": 14, "magnetic_order": "ferromagnetic", "kind_of_order_is_decided_in_this_method": false}, "notes_on_the_results": {"notes": ["At Ba1, Ba2 and Cd, a coarser mesh of k-points may change the gradient by up to a quarter, or by 0.04 × 10²¹ V/m² where it is small.", "The remaining notes are on the crystal's structure and ground state.", "The magnetic order is undecided, since no order with opposed spins was tried. DFT often gives a metal weak moments that the real one lacks, so this one's may not be real."]}, "run_times": {"this_property": ["r²SCAN single point with electric field gradients (6 atoms, 1,452 k-points, spin-polarised): 5.0 min on 4 vCPUs (Intel Xeon).", "r²SCAN single point with electric field gradients on a coarser k-mesh as a check (6 atoms, 676 k-points, spin-polarised): 3.6 min on 4 vCPUs (Intel Xeon).", "Together these used 34 vCPU-minutes."]}}